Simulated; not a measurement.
{"material": "amorphous Si₃₃Te₄₉Se₁₈", "nominal_atomic_percent": {"Se": 18.0, "Si": 33.0, "Te": 49.0}, "how_its_cells_were_made": "A learned potential (a NEP) cooled 6 melts of about 100 atoms (starting temperature 1200 K) at 0.7 K/ps, under 0.3 GPa, and another, PET-MAD, annealed them. VASP, in r²SCAN+rVV10 without spin, then relaxed each glass's atoms and volume at 0 K. The melts were cooled under a load, which was chosen to bring six trial glasses near their measured densities. So fast a quench leaves more disorder than a real glass has, and the composition may really crystallise or unmix.", "cell": "Number 5 of 6. One cell's values scatter about the glass's.", "atoms_in_the_cell": {"Se": 18, "Si": 33, "Te": 49}, "structure": {"method": "A learned potential's quench, last relaxed in r²SCAN+rVV10 by our DFT code.", "cubic_cell_side_angstrom": 15.293, "positions_angstrom": {"Se": [[0.84, 14.19, 5.23], [3.11, 9.53, 6.17], [13.09, 3.91, 14.33], [5.87, 0.59, 9.38], [6.28, 13.01, 12.49], [4.17, 13.76, 0.2], [3.58, 8.63, 9.62], [11.31, 7.56, 4.82], [8.23, 3.77, 3.55], [4.14, 3.46, 3.58], [14.04, 6.92, 2.29], [6.36, 6.24, 0.92], [11.06, 4.96, 7.37], [0.0, 9.74, 0.07], [2.27, 6.32, 2.86], [5.6, 6.77, 4.51], [4.64, 1.05, 12.89], [12.76, 13.34, 5.28]], "Si": [[8.38, 1.85, 2.3], [2.68, 13.29, 9.6], [14.4, 13.51, 8.66], [5.87, 5.76, 10.61], [6.49, 6.88, 14.01], [7.3, 13.57, 2.33], [11.89, 7.65, 2.59], [12.25, 5.59, 5.49], [6.28, 14.75, 0.59], [10.23, 4.25, 2.51], [4.46, 9.99, 8.0], [14.25, 14.61, 6.53], [2.79, 4.31, 1.94], [5.11, 8.94, 5.19], [14.32, 7.64, 0.12], [4.24, 1.26, 7.92], [12.98, 5.54, 12.65], [13.08, 7.54, 8.91], [7.17, 0.28, 7.47], [2.99, 1.94, 14.23], [14.68, 12.8, 4.13], [5.34, 8.0, 10.98], [6.88, 8.49, 1.09], [11.95, 13.88, 10.92], [4.28, 3.62, 7.97], [14.17, 10.64, 1.85], [3.69, 5.52, 4.53], [7.62, 13.84, 14.19], [5.77, 10.25, 3.39], [0.05, 3.95, 14.58], [11.68, 10.15, 10.09], [12.53, 5.27, 9.15], [4.39, 14.07, 13.19]], "Te": [[14.97, 7.91, 7.35], [8.09, 9.22, 3.17], [14.71, 5.69, 5.71], [5.31, 0.57, 5.75], [2.73, 5.28, 6.86], [2.37, 13.02, 12.14], [7.42, 6.17, 8.66], [11.7, 10.05, 1.81], [10.78, 15.21, 7.48], [0.96, 2.38, 12.83], [14.17, 15.05, 10.64], [14.42, 3.63, 9.35], [10.79, 8.57, 8.38], [4.71, 9.77, 1.18], [2.03, 0.35, 8.79], [7.66, 8.76, 10.54], [5.75, 12.63, 4.1], [10.99, 5.13, 11.17], [12.38, 7.69, 13.84], [6.73, 9.56, 7.02], [12.19, 12.34, 12.87], [8.12, 8.79, 14.2], [8.5, 12.13, 0.6], [14.33, 13.14, 1.64], [13.43, 1.64, 6.88], [8.67, 15.12, 3.78], [8.88, 2.12, 7.4], [3.94, 4.16, 10.38], [8.46, 13.45, 7.38], [0.85, 11.7, 8.87], [12.02, 12.38, 8.79], [10.13, 6.43, 1.28], [15.09, 5.66, 11.23], [10.05, 10.89, 11.88], [7.07, 4.86, 12.66], [15.24, 10.33, 4.11], [4.85, 12.43, 8.6], [1.03, 6.31, 14.64], [6.56, 4.02, 6.96], [6.27, 1.9, 0.95], [9.32, 0.23, 13.44], [4.32, 8.01, 13.27], [13.85, 9.11, 10.71], [12.19, 3.64, 3.91], [3.86, 4.24, 14.92], [0.62, 2.89, 1.64], [2.31, 0.58, 0.98], [9.93, 0.08, 10.69], [10.35, 2.4, 0.81]]}}, "density": {"method": "The volume that VASP's r²SCAN+rVV10 gave after the learned potential's quench.", "known_error": "It was about 4% under the measured density in 32 chalcogenide glasses and films.", "g_per_cm3": 3.99}, "thermal_conductivity": {"method": "Calculated by the harmonic theory of Allen and Feldman, in r²SCAN+rVV10 without spin, by our plane-wave PAW DFT code. That relaxed the cell's atoms again at its volume, to 0.003 eV/Å, and found its force constants by perturbation theory, at 300 eV and Γ. They were interpolated to 4×4×4 wavevectors, with the long-ranged forces of the Born charges. A mode's diffusivity sums its couplings to the others by the heat flux, and we gave that sum's delta function a Gaussian's standard deviation of 0.38 meV, which is four spacings of the lower half of the modes. The modes have Bose–Einstein statistics, and the structure is frozen at every temperature. Anharmonicity, the long free paths of sound waves, any electrons' heat and a film's interfaces are left out.", "known_error": "It usually reads low, and it failed its check on changes. For about 35 chalcogenide glasses and films at room temperature, it gave a median of about 0.75 of the measured value, and 0.6 to 1.15 for eight in ten. Most bulk selenides read about 0.7, as did Ge₂Sb₂Te₅, the best-measured film, while one laboratory's films and two Te-rich glasses mostly read high. It followed the changes among bulk Ge–Ga–Se glasses, but among like tellurides it did worse than assuming none. Other temperatures are unchecked, and many such glasses soften or crystallise below 600 K.", "at_300_k_w_per_m_k": 0.117, "along_x_y_and_z_at_300_k_w_per_m_k": [0.0888, 0.124, 0.139], "by_temperature_w_per_m_k": {"100 K": 0.102, "150 K": 0.109, "200 K": 0.113, "250 K": 0.116, "300 K": 0.117, "400 K": 0.119, "500 K": 0.12, "600 K": 0.12}}, "dielectric_response": {"method": "Perturbation theory in r²SCAN+rVV10 by our DFT code, on one shifted k-point, with the ions' part from the harmonic modes at Γ. One soft mode can dominate that part in a cell.", "known_error": "These weren't checked against measurements, and defect levels in a quenched cell's gap can inflate them. In 99 chalcogenide cells the electronic constant was a median 6% above that of a method in VASP, and the static one 9%.", "electronic_dielectric_constant": 7.3, "static_dielectric_constant": 10.4, "mean_born_charges_e": {"Se": -1.35, "Si": 1.89, "Te": -0.78}}, "run_times": ["r²SCAN+rVV10 relaxation, perturbation theory with a field and Allen–Feldman sums in our DFT code (100 atoms): 2,306 s on 16 vCPUs (AMD EPYC)."]}